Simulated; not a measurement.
{"formula": "IrAs3", "space_group": "Im-3", "property": "vacancy", "of": {"defect": "As vacancy", "charge": 0}, "method": {"name": "r²SCAN supercell, relaxed in a fixed cell", "program": "dft", "known_error": "In 25 pure metals the vacancy's energy was 0.3 eV from the measured one on average and up to 1.1 eV off, and five vacancies other than O's in compounds with a gap were 0.2 to 1.1 eV too low; no alloy or metallic compound was checked, and of magnetic compounds only two oxides, whose O vacancies were 0.3 and 0.9 eV too high."}, "notes": ["It is in a supercell of 64 atoms that repeats every 12.0 Å.", "In the compound the chemical potential of As is at most its element's, and wherever it is lower, the vacancy costs less by as much.", "This functional tends to spread holes that may really be localised, with a distortion and a deep level, and no starting structure was made to localise a single one.", "Only the neutral defect was calculated, though in a crystal with a gap a charged one may cost less.", "The values leave out spin–orbit coupling."], "caution": "The crystal's structure or ground state is in some doubt; see the notes after the results.", "values": {"formation_energy_with_its_atom_put_in_its_element_eV": 3.38, "the_same_with_no_atom_moved_eV": 3.82, "element_as": "black As (space group Cmce, not its usual form)", "change_of_net_moment_muB": 1.0}, "structure": {"cell": {"a": 8.514}, "sites": [["Ir", "8c", 0.25, 0.25, 0.25], ["As", "24g", 0, 0.1451, 0.3479]], "relaxed_in": "r²SCAN", "starting_structure": "a measured one from the Crystallography Open Database"}, "ground_state": {"method": "r²SCAN", "program": "dft", "energy_above_hull_meV_per_atom": 0, "magnetic_order": "none"}, "notes_on_the_results": {"notes": ["Relaxing moves the nearest atoms: 2 Ir by 0.06 Å outwards; 2 As by between 0.33 Å inwards and 0.29 Å outwards.", "The crystal's gap in r²SCAN is 0.39 eV, and the vacancy leaves 5.0 holes in the valence band or near it. Its filled levels lie in the valence band or near it, so any electrons that it frees lie that low, which doesn't rule out a deep donor. Electrons or holes crowd the band of so small a cell, and an estimate of that, 0.41 eV, has been taken off the energy. Even so, the vacancy's energy can lie 0.5 eV from a lone one's.", "A learned potential (PET-OMat) gave DFT its first guess, and found no other low minimum by pushing the atoms around this vacancy. From the undistorted crystal, DFT reached the same energy.", "The remaining notes are on the crystal's structure and ground state.", "In r²SCAN, a gap as narrow as this crystal's is often half the real one, or less."]}, "run_times": {"this_property": ["The learned potential PET-OMat, relaxations of a supercell with a vacancy (63 atoms, 1 defect position): 41 s on 16 vCPUs (AMD EPYC).", "r²SCAN relaxation in a fixed cell, 5 runs (2×2×2 k-mesh): from 32 s (64 atoms, 4 steps) to 94 s (63 atoms, spin-polarised, 6 steps) on 16 vCPUs (AMD EPYC), summing to 5.4 min.", "r²SCAN single point, 6 runs (63 atoms, spin-polarised): from 39 s (2×2×2 k-mesh) to 2.7 min (3×3×3 k-mesh) on 16 vCPUs (AMD EPYC), summing to 6.7 min.", "r²SCAN single point (16 atoms, 108 k-points): 11 s on 4 vCPUs (AMD EPYC).", "Together these used 3.4 vCPU-hours.", "Its runs, timed or not, include those on the perfect crystal, but not any shared ones behind its element's energy."]}}